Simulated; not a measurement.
{"formula": "Na2SrBr4", "space_group": "Imma", "property": "Bader charges", "method": {"name": "r²SCAN+rVV10, with Bader's analysis of the density", "program": "our DFT code", "known_error": "In our tests on over 100 crystals, our DFT code's and VASP's mean charges of an element differed by 0.01 e in the median, and by about 0.3 e at most, in perchlorates, where our DFT code's match a calculation with all the electrons."}, "notes": ["A Bader charge is not an oxidation state: in a salt it's usually smaller, and in an alloy it also counts how the atoms share the space.", "Our own script averages the atoms' charges, and gives any maximum of the density on a bond between two like atoms of a non-metal or metalloid to those atoms.", "The remaining notes are on the crystal's structure and ground state.", "The gap of a halide in r²SCAN+rVV10 is typically 25 to 35% too narrow, by our tests."], "structure": {"cell": {"a": 8.527, "b": 9.01, "c": 12.147}, "sites": [["Na", "4c", 0.25, 0.25, 0.25], ["Na", "4e", 0, 0.25, 0.6418], ["Sr", "4a", 0, 0, 0], ["Br", "8h", 0, 0.0233, 0.2473], ["Br", "8i", 0.2403, 0.25, 0.0039]], "relaxed_in": "r²SCAN+rVV10", "starting_structure": "a calculated one from the Alexandria database"}, "values": {"mean_charges_e": {"Na": 0.88, "Sr": 1.59, "Br": -0.83}, "mean_basin_volumes_Å3": {"Na": 10.2, "Sr": 19.4, "Br": 46.6}}, "ground_state": {"method": "r²SCAN+rVV10", "program": "our DFT code", "energy_above_hull_meV_per_atom": 57, "magnetic_order": "none"}, "notes_on_the_results": {"notes": ["The basins leave out 3% of the cell, where the density is under 0.001 electrons per bohr³."]}, "run_times": {"this_property": ["Our DFT code, r²SCAN+rVV10 single point with Bader charges (14 atoms, 96 k-points): 14 s on 16 vCPUs (Intel Xeon)."]}}